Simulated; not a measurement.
{"formula": "BaMgF4", "space_group": "Cmc2_1", "property": "the electronic and static permittivities, Born charges and optical vibrations at Γ", "method": {"name": "the dielectric response, starting from the crystal as relaxed in LDA", "program": "our DFT code", "run_in": "LDA", "as_run": ["Our DFT code calculated the response to a field and the vibrations at Γ by perturbation theory in LDA, for the relaxed crystal."], "by_quantity": ["birefringence: LDA, of the electrons alone, at long wavelengths; in size", "refractive index: LDA, of the electrons alone, at long wavelengths"], "in_general": "Perturbation theory gives the electronic permittivity and, except in most magnets, the Born charges. Where it can't take the ground state's functional, another stands in. Harmonic vibrations give the ions' part. Against measurements, r²SCAN's electronic permittivity was typically 5% off (HSE06's 2%), at worst 31% high or 66% low, and the top frequency 3%. Across 120 crystals, r²SCAN's static permittivity was typically 4% off below 20, and 21% above. Our DFT code gives the electrons' response and force constants. A repeat uses VASP. Our own scripts take slopes where runs give only forces or Berry phases, impose symmetry and sum rules, find the modes, and apply Gonze and Lee's formulas."}, "notes": ["Our DFT code calculated the response to a field and the vibrations at Γ by perturbation theory in LDA, for the relaxed crystal."], "structure": {"cell": {"a": 4.042, "b": 14.153, "c": 5.713}, "sites": [["Ba", "4a", 0, 0.1481, 0], ["Mg", "4a", 0, 0.4138, 0.0386], ["F", "4a", 0, 0.0784, 0.5479], ["F", "4a", 0, 0.3022, 0.2367], ["F", "4a", 0, 0.3317, 0.7725], ["F", "4a", 0, 0.4736, 0.352]], "relaxed_in": "LDA", "starting_structure": "a measured one from the Crystallography Open Database"}, "values": {"electronic_permittivity": 2.4, "static_permittivity": 10.6, "refractive_index": 1.55, "birefringence": 0.029, "lowest_optical_vibration_at_Γ_in_cm⁻¹": 58, "highest_vibration_at_Γ_without_the_longitudinal_shift_in_cm⁻¹": 533, "highest_vibration_at_Γ_with_the_longitudinal_shift_in_cm⁻¹": 584}, "notes_on_the_results": {"notes": ["Electronic permittivity ε∞, with the ions held: 2.44 along a, 2.35 along b and 2.41 along c, with a mean of 2.40. Well below the gap and above the vibrations, the mean gives a refractive index of 1.550, and the birefringence is 0.029.", "Born charges in e, as means over directions: Ba +2.68 (principal values +2.36, +2.77 and +2.91), Mg +2.00, F1 −1.13 (principal values −1.28, −1.20 and −0.92), F2 −1.22 (principal values −1.45, −1.23 and −0.97), F3 −1.20 (principal values −1.32, −1.30 and −1.00), F4 −1.12. For a shift and a field along c they are +2.67, +2.06, −1.16, −1.20, −1.29 and −1.07.", "Static permittivity, with the ions free and the cell held: 7.93 along a, 15.3 along b and 8.46 along c, with a mean of 10.6. Of the 8.16 that the ions add to the mean, 3.15 comes from the vibration at 58 cm⁻¹ (kinetic energy 58% Ba and 38% F) and 0.71 from that at 264 cm⁻¹ (54% F and 46% Mg). The polar vibrations' mean frequency, weighted by what each adds and taken over inverse squares, is 85 cm⁻¹.", "Optical vibrations at Γ, without the longitudinal shift, run from 58 to 533 cm⁻¹, and number 33. The lowest one's kinetic energy is 58% Ba and 38% F, and the highest one's 66% F and 34% Mg. With the field that a long polar wave brings, the highest frequency in any direction is 584 cm⁻¹, and that vibration's kinetic energy is 51% F and 49% Mg."]}, "run_times": {"this_calculation": ["Our DFT code, LDA DFPT Γ-point phonons, permittivity and Born charges with their ground state (12 atoms, 60 k-points): 45 s on 16 vCPUs (AMD EPYC)."]}}